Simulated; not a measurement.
{"formula": "LaPS", "space_group": "Pnma", "property": "point defect", "of": {"defect": "Cl on S's site", "site": ["S", "4c", 0.0144, 0.25, 0.311]}, "method": {"name": "DD-RSH-CAM supercell at one k-point, with the atoms held where r²SCAN left them after a search in PBEsol, and corrected for its size", "program": "VASP 6.6.1, with our DFT code for the band gap and the permittivities, and pydefect 0.10.1 for the correction", "known_error": "Seventeen donors' levels were 0.19 eV from measured ones on average, but the six deeper than 0.1 eV were 0.4 off and the worst 1.7."}, "notes": ["Charges from +1 to −1 were calculated, in a supercell of 96 atoms whose images lie 11.5 Å apart. There, at one mean-value k-point, away from Γ, VASP relaxed eleven defect structures with PBEsol, and then, with r²SCAN, the best at each charge that the defect held. A relaxation stops, often at its first step in the second functional, once it is predicted to gain under 4 meV more in the first or 8 meV in the second, and that gain is counted. One that runs out of steps may have up to 50 meV left. The size correction (after Kumagai and Oba) uses a static permittivity of 16.2 to 17.2 by axis. Of two sites it is on the one that is lowest at a charge of +1, by 0.14 eV in PBEsol. Its other charges were started only there, and on another site its levels may differ.", "Only the nearest neighbours are listed, so longer bonds may be left out.", "A shallow level's depth isn't the hybrid's own, since the model takes its mass and permittivity from the study in r²SCAN."], "caution": "Some of these results are doubtful; see the notes after them.", "values": {"host_band_gap_eV": 0.75, "stable_charges": [1, 0], "transition_levels": [{"charges": "+1/0", "above_valence_band_eV": 0.74, "below_conduction_band_eV": 0.02, "kind": "shallow donor"}]}, "structure": {"cell": {"a": 5.737, "b": 5.636, "c": 17.342}, "sites": [["La", "4c", 0.0163, 0.25, 0.1374], ["La", "4c", 0.483, 0.25, 0.8504], ["P", "8d", 0.1879, 0.0497, 0.503], ["S", "4c", 0.0144, 0.25, 0.311], ["S", "4c", 0.4876, 0.25, 0.6801]], "relaxed_in": "r²SCAN", "starting_structure": "a calculated one from the Materials Project"}, "ground_state": {"method": "r²SCAN", "program": "our DFT code", "energy_above_hull_meV_per_atom": 0, "magnetic_order": "none"}, "notes_on_the_results": {"notes": ["VASP then ran DD-RSH-CAM on two of the defect's structures and on the perfect cell, with the atoms held. Those are the states that were stable in r²SCAN or might become so, and the hybrid hasn't tested any other charge. The valence-band top is the perfect cell's highest level, moved by r²SCAN's step from its k-point to the true top, and the gap of 0.8 eV is DD-RSH-CAM's by our DFT code. DD-RSH-CAM's share of exact exchange falls from 100% at short range to 11% at long range, which is the inverse of the crystal's electronic permittivity, and is half way between at 0.4 Å.", "As the Fermi level rises through the gap, the defect's charge goes from +1 to 0. (+1/0) is shallow: no deeper state of its electron was found, and a hydrogen-like model with a calculated band mass of 0.36 free-electron masses binds it by roughly 0.017 eV. No negative state was found to be stable in the gap.", "Counting from the valence-band top, the study from r²SCAN's energies, in HSE06's gap of 0.7 eV, has (+1/0) shallow, about 0.017 eV from the conduction-band bottom by a hydrogen-like model.", "At a charge of +1, it has 5 La at 2.96 to 3.17 Å and 4 S at 3.51 to 3.57 Å, where S had 5 La at 2.90 to 3.02 Å and 4 S at 3.56 to 3.62 Å.", "In DD-RSH-CAM some of the charge is in a band at a charge of 0, so that state is left out.", "Much of the conduction-band bottom lies on La, whose 4f levels r²SCAN misplaces, so the defect's levels are less sure than usual. At a charge of −1 the extra electrons spread widely from each of the search's usual starting structures that settled in PBEsol, whose conduction band lies too low. So four distorted starting structures were relaxed again at a k-point where that band lies 0.52 eV higher. None gave a settled structure with those electrons localised in the gap. A DX centre isn't ruled out.", "These further numbers aren't settled. A state at a charge of 0 isn't counted, since some of the charge is in a band. If it is counted, then by DD-RSH-CAM's own states, at +1 and 0, (+1/0) lies 0.20 eV inside the conduction band. The energy of so spread an electron depends on the cell. At its one k-point, the perfect crystal's lowest empty level lies 0.46 eV above the conduction-band bottom, and the electron gains up to 0.15 eV by exchange with itself.", "The remaining notes are on the crystal's structure and ground state.", "Learned potentials relaxed some other structures of this formula and put them higher, and DFT didn't calculate them, so one may still be lower.", "In r²SCAN, a gap as narrow as this crystal's is often half the real one, or less."]}, "run_times": {"this_property": ["Our DFT code, r²SCAN DFPT permittivity and Born charges with their ground state (24 atoms, 50 k-points, further k-points of its own for the field's response): 2.2 min on 16 vCPUs (AMD EPYC).", "Our DFT code, RPA@r²SCAN dielectric matrix at one q-point with its ground state (24 atoms, 2 k-points, 2,339 empty bands, 100 eV screening cutoff): 4.1 min on 16 vCPUs (AMD EPYC).", "Our DFT code, DD-RSH-CAM single point (24 atoms, 18 k-points): 1.9 min on 32 vCPUs (AMD EPYC).", "Our DFT code, DD-RSH-CAM's screened stand-in single point with band energies (24 atoms, 18 k-points, bands at 5 k-points): 3.5 min on 32 vCPUs (AMD EPYC).", "Our DFT code, r²SCAN single point (24 atoms, 18 k-points): 19 s on 4 vCPUs (AMD EPYC).", "Our DFT code, HSE06 single point with band energies (24 atoms, 18 k-points, bands at 5 k-points): 3.4 min on 32 vCPUs (AMD EPYC).", "Our DFT code, r²SCAN single point with band energies (24 atoms, 36 k-points, bands at 4 k-points): 34 s on 4 vCPUs (AMD EPYC).", "Our DFT code, r²SCAN DFPT Γ-point phonons, permittivity and Born charges with their ground state (24 atoms, 50 k-points, further k-points of its own for the field's response): 3.5 min on 16 vCPUs (AMD EPYC).", "pydefect, finite-size charge corrections, 21 runs: 2 to 6 s each on 4 vCPUs, summing to 60 s.", "Its runs, timed or not, include those on the perfect crystal, and the semilocal search for the defect's structures."]}}